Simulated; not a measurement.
{"formula": "C20H22CuO4", "space_group": "P-1", "property": "electric field gradients and quadrupole couplings", "method": {"name": "r²SCAN+rVV10", "program": "dft", "known_error": "In our tests on 74 crystals, none a known magnet or with a U, 83 quadrupole couplings lay typically 10% from the measured ones, but small ones can be far off, and in four salts with nearly degenerate d orbitals Fe's Mössbauer splittings were mostly 1.6 to 3 times too large."}, "notes": ["The gradients are for atoms at rest. Vzz is the tensor's principal value of largest size. A coupling is the size of eQVzz/h, for the isotope's tabulated quadrupole moment Q (Stone, IAEA, INDC(NDS)-0833, 2021). A site's number counts its element's sites in the structure's order.", "The gradients are those of the magnetic state, whose order, uneven filling of the orbitals or slight distortion can give a site a gradient or an asymmetry that the structure's symmetry forbids. Where it makes a site's atoms differ, the largest is given. An NQR line leaves out the hyperfine field of that order, which would split it.", "Our tests had no ²H. Where water or a CH₃, NH₃ or NH₄ group turns, a measured coupling is an average, and can be far smaller.", "The remaining notes are on the crystal's structure and ground state.", "r²SCAN binds monovalent Cu in oxides too weakly against divalent Cu and the metal, by about 0.1 eV for each Cu atom in our test against measurement. So it makes Cu₂O unstable against CuO and Cu, though the real one is stable.", "Without a U, the gap in r²SCAN+rVV10 of a compound with moments on an open d shell can be several times too narrow.", "r²SCAN+rVV10 can choose the wrong magnetic order, or give one to a crystal that really has none."], "caution": "Some of these results are doubtful; see the notes after them.", "values": {"sites": {"Cu": {"Vzz_1e21_V_per_m2": 5.11, "asymmetry": 0.94, "Vzz_axis": "at 51° to its shortest bond (to O)", "isotope": "63Cu", "quadrupole_coupling_size_MHz": 27.2, "highest_NQR_line_MHz": 15.5}, "H1": {"Vzz_1e21_V_per_m2": 2.68, "asymmetry": 0.03, "isotope": "2H", "quadrupole_coupling_size_MHz": 0.185, "highest_NQR_line_MHz": 0.14}, "H2": {"Vzz_1e21_V_per_m2": 2.75, "asymmetry": 0.01, "isotope": "2H", "quadrupole_coupling_size_MHz": 0.19, "highest_NQR_line_MHz": 0.143}, "H3": {"Vzz_1e21_V_per_m2": 2.78, "asymmetry": 0.06, "isotope": "2H", "quadrupole_coupling_size_MHz": 0.192, "highest_NQR_line_MHz": 0.147}, "H4": {"Vzz_1e21_V_per_m2": 2.82, "asymmetry": 0.03, "isotope": "2H", "quadrupole_coupling_size_MHz": 0.195, "highest_NQR_line_MHz": 0.147}, "H5": {"Vzz_1e21_V_per_m2": 2.85, "asymmetry": 0.1, "isotope": "2H", "quadrupole_coupling_size_MHz": 0.197, "highest_NQR_line_MHz": 0.153}, "H6": {"Vzz_1e21_V_per_m2": 2.75, "asymmetry": 0.07, "isotope": "2H", "quadrupole_coupling_size_MHz": 0.19, "highest_NQR_line_MHz": 0.146}, "H7": {"Vzz_1e21_V_per_m2": 2.8, "asymmetry": 0.03, "isotope": "2H", "quadrupole_coupling_size_MHz": 0.193, "highest_NQR_line_MHz": 0.146}, "H8": {"Vzz_1e21_V_per_m2": 2.81, "asymmetry": 0.02, "isotope": "2H", "quadrupole_coupling_size_MHz": 0.194, "highest_NQR_line_MHz": 0.147}, "H9": {"Vzz_1e21_V_per_m2": 2.82, "asymmetry": 0.03, "isotope": "2H", "quadrupole_coupling_size_MHz": 0.195, "highest_NQR_line_MHz": 0.148}, "H10": {"Vzz_1e21_V_per_m2": 2.85, "asymmetry": 0.09, "isotope": "2H", "quadrupole_coupling_size_MHz": 0.197, "highest_NQR_line_MHz": 0.152}, "H11": {"Vzz_1e21_V_per_m2": 2.79, "asymmetry": 0.03, "isotope": "2H", "quadrupole_coupling_size_MHz": 0.193, "highest_NQR_line_MHz": 0.146}, "C1": {"Vzz_1e21_V_per_m2": 2.19, "asymmetry": 0.22}, "C2": {"Vzz_1e21_V_per_m2": 3.84, "asymmetry": 0.02}, "C3": {"Vzz_1e21_V_per_m2": -0.68, "asymmetry": 0.35}, "C4": {"Vzz_1e21_V_per_m2": -0.76, "asymmetry": 0.95}, "C5": {"Vzz_1e21_V_per_m2": 3.67, "asymmetry": 0.16}, "C6": {"Vzz_1e21_V_per_m2": 2.82, "asymmetry": 0.3}, "C7": {"Vzz_1e21_V_per_m2": 0.57, "asymmetry": 0.23}, "C8": {"Vzz_1e21_V_per_m2": 3.18, "asymmetry": 0.87}, "C9": {"Vzz_1e21_V_per_m2": 2.06, "asymmetry": 0.24}, "C10": {"Vzz_1e21_V_per_m2": 3.19, "asymmetry": 0.91}, "O1": {"Vzz_1e21_V_per_m2": 10.8, "asymmetry": 0.76, "isotope": "17O", "quadrupole_coupling_size_MHz": 6.66, "highest_NQR_line_MHz": 1.83}, "O2": {"Vzz_1e21_V_per_m2": 10.6, "asymmetry": 0.84, "isotope": "17O", "quadrupole_coupling_size_MHz": 6.55, "highest_NQR_line_MHz": 1.78}}}, "structure": {"cell": {"a": 4.944, "b": 6.943, "c": 13.443, "alpha": 77.75, "beta": 85.51, "gamma": 69.62}, "sites": [["Cu", "1a", 0, 0, 0], ["H", "2i", 0.1042, 0.1134, 0.6183], ["H", "2i", 0.08, 0.6071, 0.2728], ["H", "2i", 0.1746, 0.5304, 0.836], ["H", "2i", 0.0772, 0.5096, 0.4062], ["H", "2i", 0.2039, 0.8076, 0.7073], ["H", "2i", 0.196, 0.4877, 0.0501], ["H", "2i", 0.2283, 0.711, 0.5267], ["H", "2i", 0.2679, 0.9558, 0.4729], ["H", "2i", 0.4033, 0.5049, 0.3429], ["H", "2i", 0.4094, 0.2795, 0.7412], ["H", "2i", 0.4727, 0.2789, 0.5527], ["C", "2i", -0.0056, 0.1617, 0.2482], ["C", "2i", 0.0114, 0.3261, 0.1714], ["C", "2i", 0.1257, 0.815, 0.3656], ["C", "2i", 0.1738, 0.5969, 0.3452], ["C", "2i", 0.1978, 0.9611, 0.2746], ["C", "2i", 0.2283, 0.3379, 0.101], ["C", "2i", 0.2969, 0.8006, 0.4587], ["C", "2i", 0.4031, 0.0319, 0.857], ["C", "2i", 0.4623, 0.8816, 0.2274], ["C", "2i", 0.5129, 0.8179, 0.9166], ["O", "2i", 0.1565, 0.147, 0.8868], ["O", "2i", 0.3499, 0.7748, 0.9913]], "relaxed_in": "r²SCAN+rVV10", "starting_structure": "a measured one from the Crystallography Open Database"}, "ground_state": {"method": "r²SCAN+rVV10", "program": "dft", "energy_above_hull_meV_per_atom": 184, "magnetic_order": "ferromagnetic", "kind_of_order_is_decided_in_this_method": false}, "notes_on_the_results": {"notes": ["By Löwdin's projections, Cu's d orbitals hold 9.27 electrons, and dxy + dx²−y² − (dxz + dyz)/2 − dz² is +0.28, with z along the axis of Vzz. These counts move charge from anions to cations, so they compare only between sites with like neighbours, and to about 0.03 electron. A positive imbalance makes Vzz more positive, but uneven p orbitals, which aren't counted, often outweigh it.", "Where the asymmetry is near 1, Vzz's sign and axis say little.", "The remaining notes are on the crystal's structure and ground state.", "Its volume ends 8% smaller than in the measured structure from which it began. The calculation leaves out thermal and zero-point expansion.", "The magnetic order is undecided, since the lowest states are too close to rank with confidence."]}, "run_times": {"this_property": ["r²SCAN+rVV10 single point with electric field gradients (47 atoms, 112 k-points, spin-polarised): 67 s on 16 vCPUs (AMD EPYC).", "r²SCAN+rVV10 single point (47 atoms, 112 k-points, spin-polarised): 82 s on 16 vCPUs (AMD EPYC).", "Together these used 40 vCPU-minutes."]}}